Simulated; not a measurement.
{"formula": "Ru5CuAl6", "space_group": "Immm", "property": "plasma frequency and Fermi velocity", "method": {"name": "r²SCAN", "program": "The DFT code and BoltzTraP2 26.3.1", "known_error": "In our tests on 28 metals, its plasma frequencies missed the measured ones by 13% in the median and were mostly too high, most of all in the magnets Fe and FeSn, at 1.7 and 2.6 times the measured."}, "notes": ["BoltzTraP2 interpolated the bands from 1513 irreducible k-points. The sums over the Fermi surface are at 300 K, without spin–orbit coupling. The plasma frequency is Drude's, unscreened. All electrons are taken to have one mean free path λ, which isn't calculated. Correlations that make electrons heavier are left out."], "structure": {"cell": {"a": 4.194, "b": 6.024, "c": 12.535}, "sites": [["Ru", "2a", 0, 0, 0], ["Ru", "4i", 0, 0, 0.345], ["Ru", "4j", 0.5, 0, 0.1693], ["Cu", "2d", 0.5, 0, 0.5], ["Al", "4h", 0, 0.2673, 0.5], ["Al", "8l", 0, 0.242, 0.1709]], "relaxed_in": "r²SCAN", "starting_structure": "a calculated one from the Alexandria database"}, "values": {"plasma_frequency_eV": 4.07, "rms_fermi_velocity_1e5_m_per_s": 4.68, "resistivity_times_mean_free_path_1e-16_ohm_m2": 15.4, "lowest_plasma_frequency_eV": 3.08, "highest_plasma_frequency_eV": 4.69, "resistivity_times_mean_free_path_along_best_axis_1e-16_ohm_m2": 12.9, "resistivity_times_mean_free_path_along_worst_axis_1e-16_ohm_m2": 24.4}, "ground_state": {"method": "r²SCAN", "program": "dft", "energy_above_hull_meV_per_atom": 0, "magnetic_order": "none"}, "notes_on_the_results": {"notes": ["The plasma frequency is 4.69 eV along a, 4.27 along b and 3.08 along c, with a root mean square of 4.07. On their own k-mesh, these sums have 0.38 states per eV and atom at the Fermi level.", "The resistivity times λ is 12.9 × 10⁻¹⁶ Ω m² along a, 13.2 along b and 24.4 along c, with a harmonic mean of 15.4."]}, "run_times": {"this_property": ["r²SCAN single point with band energies, 8 runs (12 atoms, 320 k-points): from 8 s (bands at 93 k-points) to 19 s (bands at 560 k-points) on 16 vCPUs (AMD EPYC), summing to 1.9 min.", "BoltzTraP2, band interpolation and Boltzmann transport, 4 runs (12 atoms, 8 bands): from 6 s (93 irreducible k-points) to 16 s (1,513 irreducible k-points) on 4 vCPUs (AMD EPYC), summing to 36 s.", "Together these used 33 vCPU-minutes."]}}